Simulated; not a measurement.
{"formula": "GaS", "space_group": "P6_3/mmc", "property": "core-level binding energy in X-ray photoemission", "of": {"line": "Ga 2p3/2"}, "method": {"name": "HSE06 without the valence electrons' spin–orbit coupling, with a core electron taken out of one atom in a supercell of 72 atoms, and the valence electrons relaxed (ΔSCF)", "program": "dft", "known_error": "In our tests without moments, this calculation in HSE06 put 15 measured lines of elements past Ti too low by 0.4 to 2.8 eV, so only differences between one element's crystals should be set against measurements."}, "notes": ["The hole leaves the supercell charged. The DFT code adds 0.26 eV for its periodic images, with the electrons' permittivity of 4.9 to 6.4 that it gives in r²SCAN.", "Counted from the valence band's top, an energy tells as much of that top as of the atom's charge, and a spectrum that is counted from the Fermi level would lie higher.", "The energies are the calculation's own, with no measured line to set their scale. In the supercell, the DFT code's search for a lower state of the electrons was off. Satellites, vibrations and surfaces are left out.", "The remaining notes are on the crystal's structure and ground state.", "The gap in r²SCAN+rVV10 is typically 20 to 30% too narrow, by our tests."], "structure": {"cell": {"a": 3.581, "c": 15.507}, "sites": [["Ga", "4e", 0, 0, 0.1714], ["S", "4f", "1/3", "2/3", 0.1024]], "relaxed_in": "r²SCAN+rVV10", "starting_structure": "a calculated one from the Materials Project"}, "values": {"binding_energy_from_the_valence_band_top_eV": 1114.07, "counted_from": "the valence band's top"}, "ground_state": {"method": "r²SCAN+rVV10", "program": "dft", "energy_above_hull_meV_per_atom": 0, "magnetic_order": "none"}, "notes_on_the_results": {"notes": ["The same calculation in plain r²SCAN gives 1119.78 eV. Part of that difference is the core's own, and alike in all of the element's crystals."]}, "run_times": {"this_property": ["HSE06 single point (8 atoms, 72 k-points): 19 s on 16 vCPUs (AMD EPYC).", "r²SCAN DFPT permittivity and Born charges with their ground state (8 atoms, 128 k-points, 128-point k-mesh for the density and further k-points of its own for the field's response): 17 s on 16 vCPUs (AMD EPYC).", "pydefect, image-charge correction: 2 s on 4 vCPUs (Intel Xeon).", "HSE06 ΔSCF core-level binding energy from a ground state and a spin-polarised core-hole run (72 atoms, 2×2×2 k-mesh): 40 min on 32 vCPUs (Intel Xeon).", "r²SCAN+rVV10 single point (8 atoms, 72 k-points): 16 s on 4 vCPUs (Intel Xeon).", "r²SCAN single point (8 atoms, 72 k-points): 10 s on 4 vCPUs (Intel Xeon).", "r²SCAN ΔSCF core-level binding energy from a ground state and a spin-polarised core-hole run (72 atoms, 2×2×2 k-mesh): 76 s on 16 vCPUs (AMD EPYC).", "Together these used 22 vCPU-hours."]}}